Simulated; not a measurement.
{"formula": "Cu2O(SO4)", "space_group": "Pnnm", "property": "refractive index and optical absorption", "method": {"name": "r²SCAN by independent particles, moved to HSE06's gap, without excitons, local fields, phonons or spin–orbit coupling", "program": "dft", "known_error": "We have no test on magnets, and in our tests on 54 other crystals with direct gaps over 1.2 eV, it missed the refractive index measured below the gap by 3% on average."}, "notes": ["The onsets share the error of HSE06's gap. In our tests on nine magnetic oxides of copper, HSE06's gap was always wider than the measured one, by 1.4 eV on average.", "The remaining notes are on the crystal's structure and ground state.", "r²SCAN can choose the wrong magnetic order, or give one to a crystal that really has none."], "caution": "Some of these results are doubtful; see the notes after them.", "structure": {"cell": {"a": 8.067, "b": 8.662, "c": 5.895}, "sites": [["Cu", "4e", 0, 0, 0.2331], ["Cu", "4g", 0.3426, 0.1223, 0], ["S", "4g", 0.2838, 0.745, 0], ["O", "4g", 0.1216, 0.0885, 0], ["O", "4g", 0.3783, 0.5939, 0], ["O", "4g", 0.4097, 0.8732, 0], ["O", "8h", 0.1819, 0.7542, 0.2048]], "relaxed_in": "r²SCAN", "starting_structure": "a calculated one from the Alexandria database"}, "values": {"refractive_index_at_long_wavelengths": 1.88, "electronic_permittivity": 3.53, "refractive_index_at_589_nm": 1.98, "refractive_index_at_589_nm_by_polarisation": {"along a": 2.21, "along b": 1.79, "along c": 1.92}, "birefringence_at_long_wavelengths": 0.297, "birefringence_at_589_nm": 0.412, "abbe_number": 8.5, "onset_of_direct_absorption_at_1_per_μm_eV": 3.03, "onset_above_band_gap_eV": 0.17, "onset_of_direct_absorption_at_10_per_μm_eV": 3.13, "direct_absorption_at_589_nm_per_μm": 0, "efficiency_of_an_ideal_solar_cell_0.5_μm_thick_by_direct_absorption_percent": 4.4}, "measured": ["Measured on Cu2O(SO4) (dolerophanite): refractive index 1.82 (at 589 nm, single value listed)."], "ground_state": {"method": "r²SCAN", "program": "dft", "energy_above_hull_meV_per_atom": 60, "magnetic_order": "antiferromagnetic"}, "notes_on_the_results": {"notes": ["Every transition is moved up by 2.14 eV, which makes the least direct gap 2.88 eV, as in HSE06. The band gap in HSE06 is 2.86 eV, and without phonons nothing is absorbed between the two.", "The transition across r²SCAN's least direct gap is forbidden or nearly so: its Kane energy 2|p|²/m is under 0.01 eV. No transition at that point up to 3.0 eV higher has a mean Kane energy of 1 eV.", "Some polarisation reaches 1 per μm at 3.02 eV, and at 3.25 eV all of them do, a spread of 0.23 eV. By axis, it is first reached at 3.02 eV along a, 3.18 eV along b and 3.25 eV along c.", "Up to 10 eV, the mean ε₂, smoothed by 0.1 eV, has 5 peaks, of which the lowest in energy and the most prominent are 2.8 at 3.3 eV, 3.1 at 4.2 eV, 2.0 at 5.1 eV and 1.3 at 6.5 eV.", "Sunlight (AM1.5G) offers 2.7 mA/cm² above the band gap of 2.86 eV, of which a film 500 nm thick on a mirror, with no reflection at its front, absorbs 1.9. With only the radiative loss of a perfect absorber with that gap, a film's efficiency would be 4.4%. That is as uncertain as the absorption near the edge.", "The shift exceeds the gap that it corrects, so the strength of the absorption near the edge is uncertain. Where that absorption is strong, the index is uncertain too, even at long wavelengths. In a magnet one shift for all transitions is crude, and those within an ion's own shell, which colour many such crystals, are missing. Its magnetic order, with its orbitals, has less symmetry than the given structure, and so adds to any difference between polarisations. Domains, or warmth, would average that part out. Local fields, which are strong in a molecule or a molecular ion, would lower the index most along its bonds, and can halve the birefringence.", "The order of its spins splits polarisations that the given structure makes alike, so the spread of the onsets is unsure, and the birefringence may owe something to that order.", "The remaining notes are on the crystal's structure and ground state.", "Another structure of this formula, a measured one (COD 9009694) in space group C2/m, lies 42 meV per atom below the crystal.", "Against the structure on which the magnetic orders were first compared, the lowest one's relaxation shifts atoms by up to 0.11 Å.", "Without a U, the gap in r²SCAN of a compound with moments on an open d shell can be several times too narrow."]}, "run_times": {"this_property": ["HSE06 single point with band energies (64 atoms, 6 k-points, bands at 7 k-points, spin-polarised): 76 s on 32 vCPUs (AMD EPYC).", "r²SCAN single point with independent-particle optics (64 atoms, 60 k-points, 30-point k-mesh for the optics, 477 bands, k·p interpolation between the k-points, spin-polarised): 2.4 min on 16 vCPUs (AMD EPYC).", "r²SCAN single point with independent-particle optics (64 atoms, 60 k-points, 1 k-point for the optics, 80 empty bands, spin-polarised): 4.1 min on 16 vCPUs (AMD EPYC).", "Together these used 2.4 vCPU-hours."]}}